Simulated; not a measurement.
{"title": "Selective deposition: InCp [(cyclopentadienyl)indium] on a layer of the inhibitor SiMe₃(NMe₂) [(dimethylamino)trimethylsilane] on amorphous Al₂O₃ with 7.2 OH per nm²", "layer": {"each_molecule_binds_by": "SiMe₃(NMe₂) + H* → SiC₃H₉* + C₂H₇N", "molecules_in_the_full_cell": 3, "molecules_per_nm2": 2.7, "note": "The layer is taken as given here, whether or not it would form and last at a process's temperature."}, "notation": "A star marks what is bound to the surface, and an inhibitor's group is written as its formula in square brackets.", "series": [{"series": "Selective deposition: InCp [(cyclopentadienyl)indium] on a layer of SiMe₃(NMe₂) [(dimethylamino)trimethylsilane] on each surface", "what_changes": "the surface"}, {"series": "Selective deposition: each precursor on a layer of SiMe₃(NMe₂) [(dimethylamino)trimethylsilane] on amorphous Al₂O₃ with 7.2 OH per nm²", "what_changes": "the precursor"}, {"series": "Selective deposition: InCp [(cyclopentadienyl)indium] on a layer of each inhibitor on amorphous Al₂O₃ with 7.2 OH per nm²", "what_changes": "the inhibitor"}], "method": {"slab": "The slab was cut from a glass that the learned potential PET-MAD-S 1.6 quenched from the melt, and that r²SCAN+rVV10 relaxed to zero stress. Its lower part is held, and carries three split water molecules. That potential placed the water, and annealed the slab, and r²SCAN+rVV10 then chose among several forms. Learned potentials proposed the layer's packing. For this record DFT relaxed all but the 52 held atoms of the slab's 147 (Al₃₆Si₃C₉H₃₈O₆₁), in a periodic cell of 10.36 by 10.70 Å at 90° (1.11 nm²) that is 30 Å high. Those atoms and that height are the full layer's.", "dft": "Plane-wave PAW DFT, with a cutoff of 540 eV (around which the plane waves fade out), the Γ point alone, Gaussian smearing of 0.01 eV and a dipole correction. Each gas is one molecule in a box, at the same cutoff. Structures were converged on r²SCAN+rVV10's own forces, to 0.05 eV/Å, or at worst 0.1, unless a doubt says otherwise, by our optimiser, in which a learned potential only chooses the next point. Each energy is then a single point with a search for lower electronic states, magnetic ones included. The values in HSE06-D3(BJ), optB88-vdW, rev-vdW-DF2 and ωB97M-V are such single points on r²SCAN+rVV10's structures, and not those methods' own minima or saddles.", "search": "The structures were proposed by the potential PET-MAD (PET-MAD-S 1.6, learned from r²SCAN without spin), with D3(BJ) added. For binding, the whole precursor was dropped on the layer from up to 32 starts, and the lowest were briefly annealed with the layer. A reaction's own start counts as bound too, unless the potential's way in to it has a hump that would hinder it. A lower start behind such a hump is noted, or listed as a reaction if it binds by over 1.8 eV. Each search's energies count from the lowest, in DFT, of a few forms of the layer alone, among them any lower one that it had itself made. These reactions were searched, unless a note says otherwise: the sort that is fastest on the clean face and up to two others, at the roomiest places that the layer leaves, and the likeliest of a few sorts of attack on the inhibitor. For each, the precursor was lowered into the layer from up to 32 starts, held with its bonds half made, and annealed. The lowest structures were climbed to saddles, or scanned along those bonds. Where the top was low, the precursor was also drawn back out by stages, to look for a higher point on its way in. DFT then converged the best path's top and its products, but didn't follow the path between them. A saddle has a negative curvature in DFT along the reacting bonds, and may have soft unstable motions besides. Where none was reached, the top is a structure that springs held, without the springs' energy, which can lie above or below the true saddle. Where the way in has a top too, the values are for the one whose free energy at 500 K is estimated to be higher, and each rate takes whichever is higher by its own method and temperature. A second learned potential also annealed some of the best structures, and its structure is used where DFT found that clearly lower. A lower pose or path, or another reaction altogether, may exist.", "states": "All of these are r²SCAN+rVV10's, unless a key names another method. An atom's number is its place in the cell, and a bonded neighbour is any atom within about 1.3 times the sum of the covalent radii, which at a saddle can be a mere contact. Energies count from the surface before the step, with any arriving gas far away. A slab's gap and edges are those of the whole thin slab at its k-points, surface states and underside included, so they aren't the material's own. The dipole is the whole cell's, and is positive where its positive end is on top. The room above a site is the mean distance to the inhibitors' nearest heavy atom from points 1.5, 3 and 4.5 Å above it, each counted up to 6 Å. Positions are those of the precursor and the atoms that hold it, with the vacuum along +z.", "rates": "Rates are by transition-state theory, from each named method's energies on r²SCAN+rVV10's structures, with a value for each temperature. The spread is the range of the methods' logarithms. rev-vdW-DF2 and optB88-vdW are close kin, so their agreement shows little. Gases are ideal, with their translation, rigid rotation, symmetry number and spin. Calculated vibrations are r²SCAN+rVV10's harmonic ones, of the whole molecule and of the surface's light atoms that it engages. A small imaginary one counts as real, and any under 50 cm⁻¹ is raised to that. Estimated vibrations come from a rule of ours, which turns a gas's rigid motions into soft vibrations and is fitted to calculated ones, so their prefactors are only typical ones. On 919 calculated states, most of them outside that fit, it misses the free energy's thermal part by 12% on average (about 13-fold in a rate at 280 °C), and by far more with bulky ligands, so it's shifted to match a like calculated state where there is one. For a bulky precursor that is bonded or reacting on an insulator's layer, that shift instead comes from fits of ours to how tightly its structure is held, made on about 4,000 calculated states. With each face left out in turn, they miss those states' thermal part by 5% on average (about threefold in a rate at 250 °C). They're less sure in the most crowded states, and at a top that is no saddle. Every site is taken to cover 0.2 nm², to match the calculated one, to ignore its neighbours and to trap each molecule that strikes it while it's empty. Desorption follows from that by detailed balance. “At once” marks a constant over kT/h, about 10¹³ s⁻¹, where this theory fails and no spread is given. A reaction's rate is how fast an unreacted site is converted for good, if that were its only reaction. A product can fall back until its by-product leaves, or until a further step uses it up, which is assumed to take a second. Only the time that a site spends unreacted is counted, so a rate can exceed that step's. The rate includes the wait for a molecule, so it can't exceed the collisions, and methods that all reach that limit may still differ on the barrier. Tunnelling, other conformers and a weakly bound molecule's free gliding are left out, so the spread isn't the whole error. These are single steps on an ideal face, and not rates of growth."}, "known_errors": ["A second check judged r²SCAN+rVV10's mean errors by pass marks that we fixed beforehand. Its measurements are mostly of small molecules, and its desorptions mostly of weakly bound ones, near 200 K. The 55 free-energy barriers to desorption from metals were 22% off, mostly too high, which passes, but is no better than guessing one value for all (rev-vdW-DF2 was 30% off, mostly too low, and misses). Without Au and Ag r²SCAN+rVV10's error is 32%, which would miss. The 31 on bare oxides and graphite were 18% off, which passes (rev-vdW-DF2 was 29% off, and misses). The 20 prefactors of desorption were 1.5 decades off, mostly too high, which only just passes, but is no better than guessing one value for all. The 16 free-energy barriers to a first reaction on metals were 26% off, mostly too low, which misses (rev-vdW-DF2 was 26% off, mostly too low, and misses). The 14 free-energy barriers to a layer's decomposition on metals were 51% off, mostly too high, which misses, and is no better than guessing one value for all (rev-vdW-DF2 was 50% off, and misses). The worst was four times too high, in a perfect layer that left its fragments no free site, and 3 more layers gave no value. The 10 chances that a precursor reacts at a collision were 4.2 decades off, too high in 8, which misses, and is no better than guessing one value for all (rev-vdW-DF2 was 4.0 decades off, too high in 8, and misses). About half of those references are our estimates from the dose that saturates a face, whereas the calculation is for its best site. The 12 chances that H₂ or CH₄ reacts at a collision with a metal were 1.6 decades off, too high in 12, which passes (rev-vdW-DF2 was 1.0 decades off, too high in 10, and passes). The 43 full layers' densities were 27% off, which misses. On metals the outcome was right for 42 of 43 molecules that react on heating, and 18 of 27 that leave whole, which misses. Another 5 of its slowest cases hadn't ended. No rate was checked for a precursor of Mo, Ru or Hf, on a native oxide, or for any precursor on a layer.", "The layer is one packing in a small periodic cell, on an ideal slab, and a missing molecule repeats in every cell. A real layer has a range of gaps, and boundaries and dirt, and can spread aside to make room. A co-reactant can also change it, as by hydrolysing a silane's remaining ligands. So these numbers don't say whether a real film grows. No barrier in a layer has been checked against a measurement.", "Forty cases on layers were searched again, from another seed and with twice the effort. In r²SCAN+rVV10, 76 bound states moved by 0.06 eV on average (5% of the binding), and three were lower by 0.2 to 0.9 eV. 126 reactions' tops moved by 0.15 eV (13% of their mean distance from the gas's level): 12 were lower by 0.2 to 1.3 eV, and 14 higher by 0.2 to 1.0. Both searches share their potentials and their rules for sites, and can miss the same path.", "Outside the rates, energies are electronic ones, extrapolated to no smearing, with no zero-point, thermal or entropy terms and no spin–orbit coupling. They hold for this slab and coverage, and the slab's size wasn't varied for this case.", "These are calculated steps on ideal slabs, and no forecast of whether or where a film grows, even where the methods agree. A rule that we built on such steps called 22 of 50 published cases of selective deposition rightly (44%), where always saying “no selectivity” gets 25.", "The Al₂O₃ slab isn't in its lowest form. The values here count from the slab as it was prepared, unless they say otherwise."], "doubts": ["This is one patch of 1.1 nm² of one glass, whose sites differ from each other and from other patches'."], "on_the_layer_with_one_molecule_missing": {"the_layer_alone": {"room_above_the_roomiest_site_Å": 4.3, "gap_eV": {"r²SCAN+rVV10": 4.16, "HSE06-D3(BJ)": 5.06}, "band_edges_from_the_vacuum_eV": {"r²SCAN+rVV10": {"highest_filled": -6.48, "lowest_empty": -2.32}, "HSE06-D3(BJ)": {"highest_filled": -7.15, "lowest_empty": -2.1}}, "dipole_e_Å": -0.36}, "binding": {"value": {"quantity": "adsorption energy of the whole precursor, which is negative where it binds", "eV": {"r²SCAN+rVV10": -0.87, "HSE06-D3(BJ)": -0.99, "optB88-vdW": -1.04, "rev-vdW-DF2": -0.76, "ωB97M-V": -0.99}, "agreement": "The slab's 5 methods with dispersion agree on the sign, and span 0.28 eV, or 32% of r²SCAN+rVV10's value."}, "shortest_distances_Å": {"its In to the face's O": 3.12}, "height_of_its_In_above_the_undisturbed_layer's_highest_heavy_atom_Å": -2.4, "bader_charge_of_the_bound_molecule_e": 0.09, "notes": ["HSE06-D3(BJ)'s values are less sure, since the program warned of the bound precursor (dispersion reference change)."]}, "reactions": [{"sort": "exchange of its C₅H₅ with the face's O–H", "equation": "O–H* + InCp → O–In* + CpH", "outcome": "DFT converged a saddle, which in the learned potential leads from the whole precursor to the products. On the way in between the inhibitors, the potential found no hump that lay above both its own top of the reaction and a level 1.1 eV under the gas.", "values": [{"quantity": "energy of the saddle, from the layer and the gas apart", "eV": {"r²SCAN+rVV10": -0.02, "HSE06-D3(BJ)": -0.1, "optB88-vdW": -0.3, "rev-vdW-DF2": -0.01, "ωB97M-V": 0.05}, "agreement": "The slab's 5 methods with dispersion disagree on the sign, and span 0.35 eV."}, {"quantity": "barrier, from the bound precursor to the saddle", "eV": {"r²SCAN+rVV10": 0.85, "HSE06-D3(BJ)": 0.89, "optB88-vdW": 0.74, "rev-vdW-DF2": 0.75, "ωB97M-V": 1.04}, "agreement": "The slab's 5 methods with dispersion span 0.30 eV, or 35% of r²SCAN+rVV10's value."}, {"quantity": "that top less the same reaction's on the clean face, each from its own reactants apart, in its own cell and at its own best site, which needn't be the same one", "eV": {"r²SCAN+rVV10": 0.12, "HSE06-D3(BJ)": 0.04, "optB88-vdW": -0.02, "rev-vdW-DF2": 0.03, "ωB97M-V": -0.01}, "agreement": "The slab's 5 methods with dispersion lie on both sides of zero, and span 0.14 eV, or 117% of r²SCAN+rVV10's value."}, {"quantity": "reaction energy with all the products on the surface, from the layer and the gas apart", "eV": {"r²SCAN+rVV10": -1.15, "HSE06-D3(BJ)": -1.27, "optB88-vdW": -1.45, "rev-vdW-DF2": -1.09, "ωB97M-V": -1.29}, "agreement": "The slab's 5 methods with dispersion agree on the sign, and span 0.36 eV, or 31% of r²SCAN+rVV10's value."}, {"quantity": "reaction energy with its last product in the gas, from the layer and the gas apart", "eV": {"r²SCAN+rVV10": -0.55, "HSE06-D3(BJ)": -0.6, "optB88-vdW": -0.72, "rev-vdW-DF2": -0.56, "ωB97M-V": -0.62}, "agreement": "The slab's 5 methods with dispersion agree on the sign, and span 0.17 eV, or 31% of r²SCAN+rVV10's value."}], "notes": ["HSE06-D3(BJ)'s values are less sure, since the program warned of the reaction's top (dispersion reference change)."], "states": [{"state": "the reaction's top", "energy_eV": -0.02, "lengths_Å": {"H109–C138": 1.39, "In136–O85": 3.08, "O85–H109": 1.31, "In136–C137": 2.74, "In136–C138": 2.83, "In136–C139": 3.11, "In136–C140": 3.13, "In136–C141": 2.91}, "height_of_its_In_above_the_undisturbed_layer's_highest_heavy_atom_Å": -2.5, "other_changes_among_the_surface's_own_bonds": "O74–Al83 parted", "bonded_neighbours_Å": {"O85": "Al83 1.80, Al73 1.85", "H109": "C138 1.39", "In136": "O107 2.53, C137 2.74", "C138": "H143 1.09, H109 1.39, C137 1.46, C139 1.46"}, "bader_charges_e": {"O85": -1.56, "H109": 0.41, "In136": 0.78, "C138": -0.25}, "gap_eV": {"r²SCAN+rVV10": 3.85, "HSE06-D3(BJ)": 4.48}, "dipole_e_Å": -0.03}, {"state": "the products on the surface", "energy_eV": -1.15, "lengths_Å": {"H109–C138": 1.1, "In136–O85": 2.29, "O85–H109": 6.63, "In136–C137": 5.09, "In136–C138": 5.64, "In136–C139": 5.26, "In136–C140": 4.11, "In136–C141": 3.98}, "height_of_its_In_above_the_undisturbed_layer's_highest_heavy_atom_Å": -2.5, "other_changes_among_the_surface's_own_bonds": "O74–Al83 parted", "bonded_neighbours_Å": {"O85": "Al83 1.77, Al73 1.83, In136 2.29", "H109": "C138 1.10", "In136": "O107 2.20, O85 2.29"}, "bader_charges_e": {"O85": -1.64, "H109": 0.05, "In136": 0.76, "C138": 0.01}, "gap_eV": {"r²SCAN+rVV10": 3.89, "HSE06-D3(BJ)": 4.65}, "dipole_e_Å": 0.03}, {"state": "the surface without what leaves", "energy_eV": -0.55, "lengths_Å": {"In136–O85": 2.28}, "height_of_its_In_above_the_undisturbed_layer's_highest_heavy_atom_Å": -2.5, "other_changes_among_the_surface's_own_bonds": "O74–Al83 parted", "bonded_neighbours_Å": {"O85": "Al83 1.77, Al73 1.83, In136 2.28", "In136": "O107 2.19, O85 2.28"}, "bader_charges_e": {"O85": -1.63, "In136": 0.76}, "gap_eV": {"r²SCAN+rVV10": 4.17, "HSE06-D3(BJ)": 4.82}, "dipole_e_Å": -0.03}]}, {"sort": "an attack across the Si–O bond that anchors the inhibitor", "equation": "O–[C₃H₉Si]* + InCp → O–In* + [C₃H₉Si]C₅H₅", "outcome": "DFT converged a saddle, which in the learned potential leads from the whole precursor to the products. On the way in between the inhibitors, the potential found no hump that lay above both its own top of the reaction and a level 1.1 eV under the gas.", "values": [{"quantity": "energy of the saddle, from the layer and the gas apart", "eV": {"r²SCAN+rVV10": 1.63, "HSE06-D3(BJ)": 1.5, "optB88-vdW": 1.39, "rev-vdW-DF2": 1.6, "ωB97M-V": 1.56}, "agreement": "The slab's 5 methods with dispersion agree on the sign, and span 0.24 eV, or 15% of r²SCAN+rVV10's value."}, {"quantity": "barrier, from the bound precursor to the saddle", "eV": {"r²SCAN+rVV10": 2.51, "HSE06-D3(BJ)": 2.49, "optB88-vdW": 2.43, "rev-vdW-DF2": 2.36, "ωB97M-V": 2.55}, "agreement": "The slab's 5 methods with dispersion span 0.19 eV, or 8% of r²SCAN+rVV10's value."}, {"quantity": "reaction energy with all the products on the surface, from the layer and the gas apart", "eV": {"r²SCAN+rVV10": 1.1, "HSE06-D3(BJ)": 0.79, "optB88-vdW": 0.79, "rev-vdW-DF2": 1.0, "ωB97M-V": 1.03}, "agreement": "The slab's 5 methods with dispersion agree on the sign, and span 0.31 eV, or 28% of r²SCAN+rVV10's value."}, {"quantity": "reaction energy with its last product in the gas, from the layer and the gas apart", "eV": {"r²SCAN+rVV10": 1.85, "HSE06-D3(BJ)": 1.77, "optB88-vdW": 1.75, "rev-vdW-DF2": 1.67, "ωB97M-V": 1.87}, "agreement": "The slab's 5 methods with dispersion agree on the sign, and span 0.20 eV, or 11% of r²SCAN+rVV10's value."}], "notes": ["HSE06-D3(BJ)'s values are less sure, since the program warned of the reaction's top (dispersion reference change)."], "states": [{"state": "the reaction's top", "energy_eV": 1.63, "lengths_Å": {"Si110–C137": 2.0, "In136–O105": 2.12, "Si110–O105": 2.16, "In136–C137": 3.47, "In136–C138": 3.34, "In136–C139": 3.0, "In136–C140": 2.9, "In136–C141": 3.24}, "height_of_its_In_above_the_undisturbed_layer's_highest_heavy_atom_Å": -2.5, "bonded_neighbours_Å": {"O105": "Al75 1.74, In136 2.12, Si110 2.16", "In136": "O105 2.12, Al75 3.33", "C137": "H142 1.09, C138 1.47, C141 1.47, Si110 2.00"}, "bader_charges_e": {"O105": -1.53, "Si110": 2.91, "In136": 0.71, "C137": -0.54}, "gap_eV": {"r²SCAN+rVV10": 3.11, "HSE06-D3(BJ)": 3.67}, "dipole_e_Å": -0.49}, {"state": "the products on the surface", "energy_eV": 1.1, "lengths_Å": {"Si110–C137": 1.94, "In136–O105": 2.03, "Si110–O105": 4.06, "In136–C137": 4.69, "In136–C138": 3.5, "In136–C139": 3.66, "In136–C140": 4.9, "In136–C141": 5.42}, "height_of_its_In_above_the_undisturbed_layer's_highest_heavy_atom_Å": -2.4, "bonded_neighbours_Å": {"O105": "Al75 1.72, In136 2.03", "In136": "O105 2.03", "C137": "H142 1.09, C138 1.47, C141 1.48, Si110 1.94"}, "bader_charges_e": {"O105": -1.49, "Si110": 2.91, "In136": 0.71, "C137": -0.61}, "gap_eV": {"r²SCAN+rVV10": 3.31, "HSE06-D3(BJ)": 3.94}, "dipole_e_Å": -0.09}, {"state": "the surface without what leaves", "energy_eV": 1.85, "lengths_Å": {"In136–O105": 2.03}, "height_of_its_In_above_the_undisturbed_layer's_highest_heavy_atom_Å": -2.1, "bonded_neighbours_Å": {"O105": "Al75 1.71, In136 2.03", "In136": "O105 2.03, Al75 3.24"}, "bader_charges_e": {"O105": -1.49, "In136": 0.69}, "gap_eV": {"r²SCAN+rVV10": 3.23, "HSE06-D3(BJ)": 3.81}, "dipole_e_Å": -0.3}]}], "not_searched": ["The clean face's reaction InCp → In* + C₅H₅* wasn't searched here."], "rates": {"celsius": [150, 250, 350], "gas_pressure_Pa": 10, "log10_collisions_with_a_site_per_second": [4.3, 4.2, 4.2], "the_whole_molecule": {"vibrations": "estimated", "entropy_of_adsorption_J_per_mol_K_at_250_C_and_1_bar": -155, "desorption": {"log10_prefactor_per_second_at_250_C": 16.1, "arrhenius_activation_energy_eV_at_250_C": {"r²SCAN+rVV10": 0.76, "rev-vdW-DF2": 0.65, "optB88-vdW": 0.93, "HSE06-D3(BJ)": 0.88, "ωB97M-V": 0.88}, "log10_rate_constant_per_second": {"r²SCAN+rVV10": [7.1, 8.8, 10.0], "rev-vdW-DF2": [8.3, 9.8, 10.8], "optB88-vdW": [5.1, 7.2, 8.6], "HSE06-D3(BJ)": [5.6, 7.6, 9.0], "ωB97M-V": [5.6, 7.6, 9.0], "spread": [3.2, 2.6, 2.2]}}, "log10_share_of_sites_taken_if_it_did_not_react": {"r²SCAN+rVV10": [-2.8, -4.6, -5.8], "rev-vdW-DF2": [-4.1, -5.6, -6.6], "optB88-vdW": [-0.8, -3.0, -4.4], "HSE06-D3(BJ)": [-1.4, -3.4, -4.8], "ωB97M-V": [-1.4, -3.4, -4.8], "spread": [3.3, 2.6, 2.2]}}, "reactions": [{"equation": "O–H* + InCp → O–In* + CpH", "vibrations": "calculated and estimated", "over_its_transition_state_from_the_bound_molecule": {"log10_prefactor_per_second_at_250_C": 12.4, "arrhenius_activation_energy_eV_at_250_C": {"r²SCAN+rVV10": 0.72, "rev-vdW-DF2": 0.62, "optB88-vdW": 0.6, "HSE06-D3(BJ)": 0.76, "ωB97M-V": 0.91}, "log10_rate_constant_per_second": {"r²SCAN+rVV10": [3.8, 5.5, 6.6], "rev-vdW-DF2": [5.0, 6.4, 7.4], "optB88-vdW": [5.2, 6.6, 7.5], "HSE06-D3(BJ)": [3.4, 5.1, 6.2], "ωB97M-V": [1.6, 3.6, 5.0], "spread": [3.6, 3.0, 2.5]}}, "log10_reverse_rate_constant_per_second": {"r²SCAN+rVV10": [0.4, 2.7, 4.2], "rev-vdW-DF2": [1.0, 3.2, 4.7], "optB88-vdW": [0.2, 2.5, 4.1], "HSE06-D3(BJ)": [-0.1, 2.3, 3.9], "ωB97M-V": [-2.1, 0.7, 2.6], "spread": [3.1, 2.5, 2.1]}, "desorption_of_its_by_product": {"log10_prefactor_per_second_at_250_C": 16.2, "arrhenius_activation_energy_eV_at_250_C": {"r²SCAN+rVV10": 0.49, "rev-vdW-DF2": 0.41, "optB88-vdW": 0.61, "HSE06-D3(BJ)": 0.55, "ωB97M-V": 0.56}, "log10_rate_constant_per_second": {"r²SCAN+rVV10": [10.3, 11.5, 12.2], "rev-vdW-DF2": [11.2, 12.2, 12.8], "optB88-vdW": [8.9, 10.3, 11.2], "HSE06-D3(BJ)": [9.6, 10.9, 11.7], "ωB97M-V": [9.6, 10.8, 11.7], "spread": [2.3, 1.9, 1.6]}}, "log10_chance_that_a_colliding_molecule_reacts_before_it_leaves": {"r²SCAN+rVV10": [-3.2, -3.3, -3.4], "rev-vdW-DF2": [-3.3, -3.4, -3.4], "optB88-vdW": [-0.2, -0.7, -1.1], "HSE06-D3(BJ)": [-2.3, -2.6, -2.7], "ωB97M-V": [-4.0, -4.0, -3.9], "spread": [3.8, 3.3, 2.8]}, "log10_rate_per_site_per_second_if_it_were_the_only_reaction": {"r²SCAN+rVV10": [1.1, 0.9, 0.8], "rev-vdW-DF2": [1.0, 0.8, 0.7], "optB88-vdW": [4.0, 3.5, 3.1], "HSE06-D3(BJ)": [2.0, 1.7, 1.5], "ωB97M-V": [0.2, 0.2, 0.3], "spread": [3.8, 3.3, 2.8]}}, {"equation": "O–[C₃H₉Si]* + InCp → O–In* + [C₃H₉Si]C₅H₅, where the inhibitor's group is in square brackets", "vibrations": "estimated", "over_its_transition_state_from_the_bound_molecule": {"log10_prefactor_per_second_at_250_C": 12.8, "log10_rate_constant_per_second": {"r²SCAN+rVV10": [-16.5, -10.9, -7.1], "rev-vdW-DF2": [-14.8, -9.5, -6.0], "optB88-vdW": [-15.5, -10.1, -6.4], "HSE06-D3(BJ)": [-16.3, -10.7, -7.0], "ωB97M-V": [-17.0, -11.3, -7.5], "spread": [2.2, 1.8, 1.5]}}, "log10_rate_per_site_per_second_if_it_were_the_only_reaction": {"r²SCAN+rVV10": [-19.3, -15.5, -12.9], "rev-vdW-DF2": [-18.9, -15.1, -12.6], "optB88-vdW": [-16.4, -13.1, -10.9], "HSE06-D3(BJ)": [-17.7, -14.2, -11.8], "ωB97M-V": [-18.4, -14.7, -12.2], "spread": [2.9, 2.4, 2.0]}}]}}, "run_times": ["annealing of the layer with the learned potential PET-MAD and D3(BJ), 2 runs (135 to 147 atoms): 353 to 649 s each on 16 vCPUs (AMD EPYC, Intel Xeon).", "search for the precursor's poses on the layer with the learned potential PET-MAD and D3(BJ), 2 runs (146 to 158 atoms): 702 to 788 s each on 16 vCPUs (Intel Xeon).", "search for the precursor's reaction in the layer with the learned potential PET-MAD and D3(BJ), 4 runs (146 to 158 atoms): 2,408 to 4,078 s each on 16 vCPUs (AMD EPYC, Intel Xeon).", "r²SCAN+rVV10 relaxation of a molecule in the DFT code, with the learned potential PET-MAD choosing the steps, 4 runs (11 to 23 atoms): 29 to 199 s each on 8 vCPUs (AMD EPYC, Intel Xeon).", "r²SCAN+rVV10 single point of a molecule in the DFT code, with a search for lower electronic states, 4 runs (11 to 23 atoms): 34 to 334 s each on 8 vCPUs (AMD EPYC, Intel Xeon).", "r²SCAN+rVV10 relaxation, with the learned potential PET-MAD choosing the steps, 19 runs (123 to 158 atoms): 26 to 186 s each on 16 vCPUs (AMD EPYC, Intel Xeon).", "anneals by molecular dynamics, and relaxations with a learned potential, and not DFT, 6 runs (146 to 158 atoms): 120 to 167 s each on one shared H100.", "r²SCAN+rVV10 single point, with a search for lower electronic states, 16 runs (123 to 158 atoms): 45 to 266 s each on 16 vCPUs (AMD EPYC, Intel Xeon).", "r²SCAN+rVV10 search for a saddle in the DFT code, with the learned potential PET-MAD choosing the steps, 4 runs (146 to 158 atoms): 137 to 481 s each on 16 vCPUs (AMD EPYC, Intel Xeon).", "rev-vdW-DF2 single point, with a search for lower electronic states, 2 runs (135 to 147 atoms): 52 to 55 s each on 16 vCPUs (AMD EPYC).", "optB88-vdW single point, with a search for lower electronic states, 2 runs (135 to 147 atoms): 37 to 46 s each on 16 vCPUs (AMD EPYC).", "HSE06-D3(BJ) single point, with a search for lower electronic states, 2 runs (135 to 147 atoms): 12 to 17 s each on one H200.", "ωB97M-V single point, with a search for lower electronic states, 2 runs (135 to 147 atoms): 23 to 26 s each on one H200.", "rev-vdW-DF2 single point of a molecule in the DFT code, with a search for lower electronic states, 4 runs (11 to 23 atoms): 24 to 82 s each on 8 vCPUs (AMD EPYC, Intel Xeon).", "optB88-vdW single point of a molecule in the DFT code, with a search for lower electronic states, 4 runs (11 to 23 atoms): 17 to 84 s each on 8 vCPUs (AMD EPYC, Intel Xeon).", "HSE06-D3(BJ) single point of a molecule in the DFT code, with a search for lower electronic states, 2 runs (11 atoms): 21 to 39 s each on 8 vCPUs (AMD EPYC).", "ωB97M-V single point of a molecule in the DFT code, with a search for lower electronic states, 2 runs (11 atoms): 65 to 68 s each on 8 vCPUs (AMD EPYC).", "HSE06-D3(BJ) single point of a molecule in the DFT code, with a search for lower electronic states, 2 runs (23 atoms): 66 to 73 s each on 16 vCPUs (Intel Xeon).", "ωB97M-V single point of a molecule in the DFT code, with a search for lower electronic states, 2 runs (23 atoms): 75 to 98 s each on 16 vCPUs (AMD EPYC).", "rev-vdW-DF2 single points on 7 structures in the DFT code, with a search for lower electronic states, 2 runs (146 to 158 atoms): 350 to 578 s each on 16 vCPUs (Intel Xeon).", "optB88-vdW single points on 7 structures in the DFT code, with a search for lower electronic states, 2 runs (146 to 158 atoms): 279 to 1,415 s each on 16 vCPUs (AMD EPYC, Intel Xeon).", "HSE06-D3(BJ) single points on 7 structures in the DFT code, with a search for lower electronic states, 2 runs (146 to 158 atoms): 1,012 to 3,702 s each on 16 vCPUs (AMD EPYC, Intel Xeon).", "ωB97M-V single points on 7 structures in the DFT code, with a search for lower electronic states, 2 runs (146 to 158 atoms): 3,013 to 3,477 s each on 16 vCPUs (AMD EPYC).", "r²SCAN+rVV10 force constants by finite differences in the DFT code, 6 runs (135 to 158 atoms): 212 to 1,181 s each on 16 vCPUs (AMD EPYC, Intel Xeon).", "r²SCAN+rVV10 force constants by finite differences in the DFT code (11 atoms): 579 s on 8 vCPUs (Intel Xeon)."]}